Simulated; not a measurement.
{"material": "GaN with Er on 25% of the cation sites, stress-free", "series": ["GaN with 12 X on cation sites, in a cell of 48 formula units, stress-free: the element X changes", "GaN with n Er on cation sites, in a cell of 48 formula units, stress-free: the number n changes"], "method": "Plane-wave PAW DFT in our DFT code, with static nuclei, in a neutral periodic cell of 48 formula units, Ga36Er12N48. Structures were searched with the learned potential PET-MAD, which also proposed the steps, and relaxed on r²SCAN+rVV10's forces at the k-point (¼, ¼, ¼). Values in r²SCAN, PBEsol and LDA are each relaxed again in that functional, on its own lattice, and HSE06's are single points on the r²SCAN+rVV10 structures. Energies, gaps and charges are taken on four k-points that include Γ, after a search for lower electronic states, which also tries spin in the main method, and in the others if the gap is narrow. A gap is between the last filled and the first empty level there, a defect's included. The smooth cutoff is centred at 570 eV, or 510 eV in HSE06. The cell's size and c/a are free, and it keeps its hexagonal shape. The cations are in one fixed quasi-random arrangement. The 4f shell of Er is held in the core. Coordinations are Hoppe's effective ones, with their weighted bond lengths. The dopants' and vacancies' sites aren't searched again in the reversed state, so it can differ in energy. Uniform reversal is a climbing elastic band on which the columns of atoms along c are held in step. The atoms are otherwise free. A barrier is its top over the starting state. That top wasn't tested for a second unstable direction, so a lower way may lie beside it. The polarisation is half the charge that a reversal moves along c, by Berry phases. Those phases, and the images' and the reversed state's energies, are at (¼, ¼, ¼). The steepest slope is the field along c at which the band's own path would run downhill throughout. Nothing is relaxed in a field, so it only estimates the intrinsic coercive field. Real films switch by nuclei and moving walls, at lower fields. The free path holds no atoms, and its barrier depends on the cell's size. It was searched with PET-MAD, on which its way between the saddles rests. The other methods have only the saddle that is highest in the main one.", "known_errors": ["The checks against measurements give mean differences, for r²SCAN+rVV10 unless another method is named. Our marks were set beforehand. A value's is in brackets, and changes between compositions or stresses have to be within 50% of their size, with 80% going the right way.", "The polarisation, against the remanent one of AlScN, AlBN, AlYN, AlGdN, GaScN and ZnMgO films: 7% off on 15 values (mark 10%); the changes are 37% off; 6 of 6 go the right way. This met our marks.", "The steepest slope of a uniform reversal's energy against its polarisation, in stress-free cells, against alloy films' coercive fields: 4.0 times as large on 9 values (mark 50%). This missed our marks. In clamped AlScN it's 6 times. Films switch by nuclei and moving walls.", "That slope's relative changes, against those of coercive fields: the changes are 39% off; 12 of 14 go the right way. This met our marks.", "Barriers have no measured values. Other dopants weren't checked, nor the effects of vacancies.", "VASP's r²SCAN+rVV10 differs by 1% on 6 barriers (of 228 meV per formula unit on average).", "In undoped crystals, on 24 barriers (of 409 meV per formula unit on average), the differences from the RPA are 3% for r²SCAN+rVV10, 4% for r²SCAN, 8% for PBEsol, 4% for LDA and 2% for HSE06.", "The free path is searched twice, the second time harder, and the lower sound one is kept. ", "Our DFT code warns that the Berry phases' mesh is coarse, but 2×2×4 k-points changed 7 polarisations by 0.2% at most.", "Another quasi-random arrangement of the dopants changed 12 uniform barriers by 4% on average, and 19 meV per formula unit at most."], "starting_state": {"r²SCAN+rVV10": {"a_A": 3.33, "c_A": 5.26, "c_over_a": 1.58, "mean_u": 0.3855, "least_and_most_buckling_of_a_column_A": [0.32, 0.71], "volume_per_cation_site_A3": 25.26, "by_element": {"Ga": {"coordination": 4.0, "bond_A": 1.963, "bader_charge_e": 1.63}, "Er": {"coordination": 4.0, "bond_A": 2.207, "bader_charge_e": 1.92}, "N": {"coordination": 3.7, "bond_A": 1.996, "bader_charge_e": -1.7}}}, "gap_eV": {"r²SCAN+rVV10": 2.31, "HSE06": 3.14}}, "uniform_reversal": {"by the layered hexagonal structure": {"motion": "Each buckled layer flattens, and buckles the other way.", "barrier_meV_per_formula_unit": {"r²SCAN+rVV10": 309.4, "r²SCAN": 317.0, "PBEsol": 284.2, "LDA": 293.1, "HSE06": 315.9}, "polarisation_uC_per_cm2": {"r²SCAN+rVV10": 114.8, "r²SCAN": 114.6, "PBEsol": 114.9, "LDA": 117.1}, "steepest_slope_as_a_field_there_and_back_MV_per_cm": {"r²SCAN+rVV10": [28.2, 26.6], "r²SCAN": [28.6, 26.8], "PBEsol": [26.2, 24.9], "LDA": [27.3, 26.0]}, "reversed_state's_energy_meV_per_formula_unit": {"r²SCAN+rVV10": 8.5, "r²SCAN": 8.4, "PBEsol": 7.6, "LDA": 8.0}, "r²SCAN+rVV10": {"anions'_mean_travel_against_the_cations_A": 1.205, "effective_charge_of_an_anion_over_that_travel_e": -3.0, "images": {"charge_switched_uC_per_cm2": [0.0, 6.0, 14.9, 29.1, 51.5, 81.0, 114.7, 146.5, 175.8, 199.1, 214.1, 223.5, 229.7], "energy_meV_per_formula_unit": [0.0, 11.6, 48.9, 110.9, 194.2, 274.8, 309.1, 278.4, 202.1, 119.1, 57.0, 20.0, 8.5], "largest_force_left_eV_per_A": 0.06}}, "top": {"r²SCAN+rVV10": {"a_A": 3.469, "c_A": 4.74, "c_over_a": 1.366, "mean_u": 0.5, "least_and_most_buckling_of_a_column_A": [-0.01, 0.01], "volume_per_cation_site_A3": 24.7, "by_element": {"Ga": {"coordination": 3.6, "bond_A": 1.975, "bader_charge_e": 1.65}, "Er": {"coordination": 4.7, "bond_A": 2.237, "bader_charge_e": 1.93}, "N": {"coordination": 3.6, "bond_A": 2.02, "bader_charge_e": -1.72}}}, "gap_eV": {"r²SCAN+rVV10": 1.49, "HSE06": 2.23}}}}, "lowest_free_path_found": {"search": "PET-MAD relaxed 10 paths, towards 1 reversed state. The one that was kept, by its r²SCAN+rVV10 top, began as the route by the layered hexagonal structure, taken by single columns. It has 18 high summits in PET-MAD, of which r²SCAN+rVV10 refined 2.", "barrier_meV_per_formula_unit": {"r²SCAN+rVV10": 95.8, "r²SCAN": 91.2, "PBEsol": 89.2, "LDA": 94.7, "HSE06": 88.1}, "r²SCAN+rVV10": {"barrier_eV_per_cell": 4.6, "barrier_over_the_lowest_uniform_one": 0.31, "columns_at_the_top": {"under a fifth of the way": 9, "on their way": 1, "over four fifths of the way": 14}}, "top": {"r²SCAN+rVV10": {"a_A": 3.351, "c_A": 5.285, "c_over_a": 1.577, "mean_u": 0.5193, "least_and_most_buckling_of_a_column_A": [-0.72, 0.71], "volume_per_cation_site_A3": 25.7, "by_element": {"Ga": {"coordination": 3.9, "bond_A": 1.959, "bader_charge_e": 1.63}, "Er": {"coordination": 4.0, "bond_A": 2.21, "bader_charge_e": 1.93}, "N": {"coordination": 3.6, "bond_A": 1.991, "bader_charge_e": -1.71}}}, "gap_eV": {"r²SCAN+rVV10": 1.97, "HSE06": 2.75}}}, "changes": {"from": "GaN, stress-free", "the barrier to uniform reversal by the layered hexagonal structure, in meV per formula unit": {"r²SCAN+rVV10": -180.8, "r²SCAN": -178.4, "PBEsol": -183.9, "LDA": -193.9, "HSE06": -173.8, "methods_agree_on_the_sign": "yes"}, "the barrier on the lowest free path found, in meV per formula unit": {"r²SCAN+rVV10": -30.4, "r²SCAN": -28.8, "PBEsol": -29.3, "LDA": -31.9, "HSE06": -28.3, "methods_agree_on_the_sign": "yes"}, "the polarisation that reverses by the layered hexagonal structure, in μC/cm²": {"r²SCAN+rVV10": -19.4, "r²SCAN": -18.9, "PBEsol": -18.8, "LDA": -19.5, "methods_agree_on_the_sign": "yes"}}, "r²SCAN+rVV10_structure_at_the_top_by_the_layered_hexagonal_structure": {"cell_A": [[10.408, 0.0, 0.0], [0.0, 12.019, 0.0], [0.0, 0.0, 9.479]], "fractional_positions": {"Ga": "0.9938 0.0087 0.9686; 0.1527 0.2555 0.9709; 0.9989 0.1625 0.2283; 0.1629 0.4126 0.2170; 0.9944 0.0011 0.4739; 0.1521 0.2512 0.4707; 0.9896 0.1702 0.7147; 0.1495 0.4180 0.7223; 0.9959 0.4985 0.9705; 0.0039 0.6714 0.2316; 0.1557 0.9222 0.2222; 0.9943 0.5003 0.4706; 0.1578 0.7533 0.4723; 0.9922 0.6665 0.7109; 0.1550 0.9202 0.7201; 0.3255 0.1736 0.2223; 0.4989 0.4082 0.2266; 0.5083 0.2459 0.4725; 0.3314 0.4953 0.9694; 0.5068 0.7400 0.9632; 0.5047 0.9224 0.2234; 0.5090 0.7517 0.4784; 0.5088 0.9133 0.7190; 0.8398 0.2522 0.9705; 0.6729 0.1582 0.2294; 0.6737 0.9972 0.4742; 0.8320 0.2464 0.4729; 0.6769 0.1626 0.7185; 0.8396 0.4183 0.7179; 0.6725 0.5049 0.9703; 0.8355 0.7467 0.9690; 0.8429 0.9185 0.2316; 0.6738 0.4987 0.4719; 0.8385 0.7525 0.4723; 0.6826 0.6718 0.7148; 0.8398 0.9166 0.7111", "Er": "0.1486 0.7520 0.9694; 0.3305 0.9997 0.9744; 0.5076 0.2532 0.9841; 0.3331 0.9971 0.4684; 0.3227 0.1749 0.7190; 0.5138 0.4187 0.7198; 0.3337 0.6670 0.2206; 0.3247 0.4872 0.4675; 0.3322 0.6709 0.7186; 0.6787 0.9907 0.9700; 0.8373 0.4118 0.2238; 0.6719 0.6714 0.2260", "N": "0.9984 0.0046 0.2237; 0.1576 0.2481 0.2216; 0.9971 0.1620 0.4745; 0.1399 0.4074 0.4627; 0.9961 0.0068 0.7189; 0.1377 0.2614 0.7211; 0.9949 0.1704 0.9689; 0.1605 0.4194 0.9771; 0.0155 0.5127 0.2216; 0.1555 0.7623 0.2208; 0.0007 0.6633 0.4755; 0.1466 0.9120 0.4683; 0.9964 0.5045 0.7193; 0.1461 0.7592 0.7203; 0.9775 0.6535 0.9671; 0.1464 0.9301 0.9736; 0.3332 0.0050 0.2229; 0.5012 0.2421 0.2293; 0.3284 0.1858 0.4709; 0.5195 0.4080 0.4736; 0.3304 0.9868 0.7193; 0.5193 0.2383 0.7242; 0.3139 0.1822 0.9713; 0.5041 0.4329 0.9703; 0.3329 0.4781 0.2211; 0.5009 0.7686 0.2292; 0.3301 0.6779 0.4715; 0.5191 0.9117 0.4805; 0.3148 0.4869 0.7176; 0.5228 0.7518 0.7122; 0.3421 0.6590 0.9692; 0.5014 0.8950 0.9620; 0.6717 0.9956 0.2265; 0.8353 0.2323 0.2388; 0.6675 0.1600 0.4672; 0.8336 0.4164 0.4746; 0.6757 0.9994 0.7181; 0.8304 0.2531 0.7047; 0.6909 0.1700 0.9796; 0.8355 0.4133 0.9674; 0.6512 0.4908 0.2171; 0.8533 0.7606 0.2385; 0.6719 0.6627 0.4734; 0.8353 0.9182 0.4731; 0.6921 0.5134 0.7255; 0.8383 0.7558 0.7031; 0.6736 0.6682 0.9683; 0.8557 0.9023 0.9698"}}, "run_times": ["one route's r²SCAN+rVV10 relaxations and elastic bands in our DFT code, with starts and steps from PET-MAD (96 atoms): 1,100 s on 4 vCPUs (AMD EPYC).", "a search for paths with PET-MAD, and its r²SCAN+rVV10 saddles in our DFT code (96 atoms): 2,552 s on 8 vCPUs (AMD EPYC).", "a search for paths with PET-MAD, and its r²SCAN+rVV10 saddles in our DFT code (96 atoms): 4,614 s on 16 vCPUs (AMD EPYC).", "r²SCAN+rVV10 single points in our DFT code, with a search for lower electronic states and Bader charges (96 atoms): 560 s on 16 vCPUs (AMD EPYC).", "the phases, bands and saddle relaxed again in r²SCAN, in our DFT code, with steps from PET-MAD (96 atoms): 849 s on 8 vCPUs (AMD EPYC).", "r²SCAN single points in our DFT code, with a search for lower electronic states (96 atoms): 190 s on 16 vCPUs (AMD EPYC).", "the phases, bands and saddle relaxed again in PBEsol, in our DFT code, with steps from PET-MAD (96 atoms): 334 s on 8 vCPUs (AMD EPYC).", "PBEsol single points in our DFT code, with a search for lower electronic states (96 atoms): 163 s on 16 vCPUs (AMD EPYC).", "the phases, bands and saddle relaxed again in LDA, in our DFT code, with steps from PET-MAD (96 atoms): 652 s on 8 vCPUs (AMD EPYC).", "LDA single points in our DFT code, with a search for lower electronic states (96 atoms): 170 s on 16 vCPUs (AMD EPYC).", "HSE06 single points in our DFT code, with a search for lower electronic states (96 atoms): 51 s on one H200.", "r²SCAN+rVV10 single points in our DFT code, with a search for lower electronic states and Berry phases (96 atoms): 463 s on 8 vCPUs (AMD EPYC).", "r²SCAN single points in our DFT code, with a search for lower electronic states and Berry phases (96 atoms): 446 s on 16 vCPUs (AMD EPYC).", "PBEsol single points in our DFT code, with a search for lower electronic states and Berry phases (96 atoms): 252 s on 16 vCPUs (AMD EPYC).", "LDA single points in our DFT code, with a search for lower electronic states and Berry phases (96 atoms): 371 s on 16 vCPUs (Intel Xeon)."]}